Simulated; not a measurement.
{"formula": "Ca9CdO10", "space_group": "C2/m", "property": "point defect", "of": {"defect": "O vacancy", "site": ["O", "8j", 0.2481, 0.1006, 0.248]}, "method": {"name": "r²SCAN supercell at one k-point, searched from several starting structures in PBEsol, corrected for its size, and set against HSE06's band edges", "program": "VASP 6.6.1, with our DFT code for the band edges and the permittivity, and pydefect 0.10.1 for the correction", "known_error": "Seven anion vacancies' levels were 0.6 eV from measured ones on average; formation energies were 0.5 eV off for Schottky and Frenkel pairs, nearly all in halides, and a like calculation of neutral oxygen vacancies was 0.8 eV off."}, "notes": ["The remaining notes are on the crystal's structure and ground state.", "The gap in r²SCAN is typically 20 to 30% too narrow, by our tests."], "caution": "Some of these results are doubtful; see the notes after them.", "structure": {"cell": {"a": 5.859, "b": 16.909, "c": 5.859, "beta": 109.48}, "sites": [["Ca", "2a", 0, 0, 0], ["Ca", "4g", 0, 0.2006, 0], ["Ca", "4g", 0, 0.4008, 0], ["Ca", "4h", 0, 0.0994, 0.5], ["Ca", "4h", 0, 0.301, 0.5], ["Cd", "2d", 0, 0.5, 0.5], ["O", "4i", 0.2477, 0, 0.7522], ["O", "8j", 0.2481, 0.1006, 0.248], ["O", "8j", 0.2501, 0.1998, 0.75]], "relaxed_in": "r²SCAN", "starting_structure": "a guess, made by putting other elements into another crystal's structure, and relaxing or resizing it with learned potentials"}, "values": {"host_band_gap_eV": 5.09, "stable_charges": [2, 1, 0], "further_charges_may_be_stable": true, "transition_levels": [{"charges": "+2/+1", "above_valence_band_eV": 2.25, "below_conduction_band_eV": 2.84}, {"charges": "+1/0", "above_valence_band_eV": 2.93, "below_conduction_band_eV": 2.16}], "formation_energy_with_fermi_level_at_valence_band_top_eV": {"+2": -1.99, "+1": 0.25, "0": 3.19}, "formation_energy_with_fermi_level_in_mid_gap_eV": 2.8, "growth_for_these_energies": {"favours_the_defect": "most", "chemical_potentials_from_elements_at_0_K_eV": {"O": -2.62}, "in_equilibrium_with": ["elemental Cd", "solid Ca₁₀CdO₁₁ (structure by analogy)", "solid Ca₅CdO₆ from OQMD"]}, "opposite_growth": {"chemical_potentials_from_elements_at_0_K_eV": {"O": -1.1}, "in_equilibrium_with": ["O₂ gas at 1000 K and 1 bar"], "adds_to_formation_energy_eV": 1.52}, "unpaired_electrons": {"+2": 0, "+1": 1, "0": 0}, "capture_of_a_carrier": {"charge_before": 2, "captures": "electron", "zero_phonon_line_eV": 2.85, "relaxation_energy_eV": 0.75, "mean_phonon_energy_meV": 49, "huang_rhys_factor": 15.4, "classical_barrier_to_nonradiative_capture_eV": 1.46, "emission_peak_if_radiative_eV": 2.09, "emission_width_at_300_K_eV": 0.53}}, "ground_state": {"method": "r²SCAN", "program": "our DFT code", "energy_above_hull_meV_per_atom": 0, "magnetic_order": "none"}, "notes_on_the_results": {"notes": ["Charges from +2 to 0 were calculated, in a supercell of 60 atoms whose images lie 9.6 Å apart. There, at one mean-value k-point, away from Γ, VASP relaxed eight defect structures with PBEsol, and then, with r²SCAN, the best at each charge that the defect held. A relaxation stops, often at its first step in the second functional, once it is predicted to gain under 4 meV more in the first or 8 meV in the second, and that gain is counted. One that runs out of steps may have up to 50 meV left. The size correction (after Kumagai and Oba) uses a static permittivity of 14.3. Of three sites it is on the one that is lowest at a charge of +2, by 0.14 and 0.43 eV in PBEsol. Its other charges were started only there, and on another site its levels may differ.", "Aligned by the mean electrostatic potential, HSE06's valence-band top lies 0.70 eV below r²SCAN's, and its conduction-band bottom 0.22 eV above r²SCAN's, whose gap is 4.17 eV with the supercell's settings. Unless it is said below, a deep level stays put while those edges move, so its depth changes by that edge's shift.", "At a charge of +2, its 5 nearest Ca (at first 2.39 Å away) move about 0.15 Å outwards, and its nearest Cd (at first 2.41 Å away) moves about 0.15 Å outwards. At a charge of +1, with one unpaired electron and 55% of the atoms' spin on one Cd and four O, its 5 nearest Ca (at first 2.39 Å away) move about 0.1 Å outwards, and its nearest Cd (at first 2.41 Å away) moves by under 0.05 Å on average. At a charge of 0, its 5 nearest Ca (at first 2.39 Å away) move about 0.1 Å outwards, and its nearest Cd (at first 2.41 Å away) moves about 0.55 Å inwards.", "At a charge of +2 the defect can capture an electron from the conduction-band bottom, which frees 2.85 eV. The atoms then move, by 2.2 amu^½ Å in mass-weighted distance, and give 0.75 eV to phonons, so the emission peaks at 2.09 eV. Of that relaxation, 0.41 eV is the correction for the cell's size, mostly for the ions' polarisation beyond it. The motion and its forces are only those within the cell. By the forces that set off that motion, the phonons' mean energy is 49 meV, and so the Huang–Rhys factor is 15. That makes the band 0.45 eV wide at half its height in the cold, and 0.53 eV at 300 K. The two states' parabolas cross 1.5 eV up, which is the classical barrier to capture without light. Any error in HSE06's gap passes into these energies. Stiff modes rule the phonons' mean energy, so the Huang–Rhys factor is a lower bound. The electron is taken from its band's edge, though by this method it first traps itself in this crystal, by 0.52 eV, which would lower the zero-phonon line by as much. In our tests in GaN, this method's emission peaks were 0.15 to 0.9 eV too low.", "No run was made at a negative charge, since the search stops where PBEsol shows no level of the defect's own for more electrons, so such a state isn't ruled out.", "O₂ is taken as no richer than at 1000 K and 1 bar, and all else is at 0 K. With the Fermi level less than 1.00 eV above the valence-band top its energy is below zero, so it would form until it had pushed the Fermi level back.", "HSE06 often makes so wide a gap too narrow, by a few tenths of an eV or, in the widest, by over 2 eV, so levels may lie further from one edge or both than is given, and one just inside the true gap may be missed. The edges' error also passes into the formation energies of charged states, and of those with a shallow or localised carrier."]}, "run_times": {"this_property": ["Our DFT code, r²SCAN single point (20 atoms, 40 k-points): 22 s on 4 vCPUs (Intel Xeon).", "Our DFT code, HSE06 single point with band energies (20 atoms, 24 k-points, bands at 4 k-points): 3.2 min on 16 vCPUs (Intel Xeon).", "Our DFT code, r²SCAN single point with band energies (20 atoms, 75 k-points, bands at 4 k-points): 43 s on 4 vCPUs (Intel Xeon).", "Our DFT code, r²SCAN DFPT Γ-point phonons, permittivity and Born charges with their ground state (20 atoms, 40 k-points, further k-points of its own for the field's response): 29 s on 16 vCPUs (AMD EPYC).", "pydefect, finite-size charge corrections, 10 runs: 1 to 3 s each on 4 vCPUs (AMD EPYC), summing to 22 s.", "Its runs, timed or not, include those on the perfect crystal, and any on an element, but not those behind its hull of competing phases."]}}